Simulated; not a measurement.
{"formula": "LiPbVO4", "space_group": "P2_1/m", "property": "relaxed structure and formation energy", "method": {"name": "r²SCAN+rVV10", "program": "dft", "known_error": "On layered crystals in our tests, it missed measured formation enthalpies by 0.08 eV per atom and volumes by 1.9% on average. Its competing phases and elements may have used any of our builds. Put on one zero, their energies agreed within 0.13 meV per atom in nine of ten, but about one magnetic run in fifty ended in another state."}, "notes": ["A learned potential took the relaxation's first steps, and DFT finished it. No distortion of lower symmetry was looked for, except any that an order of spins or orbitals brings, so the crystal may be unstable against one.", "The values with spin–orbit coupling rest on a further run, with no atom moved. All the others leave it out. In our tests on four compounds of Pb, formation energies lay 0.12 eV per atom below measured enthalpies on average without the coupling, and 0.03 below with it.", "The hull is built from a list of measured and predicted phases of these elements, in the same method. Most of those were relaxed by a learned potential and then loosely by DFT, which in a few left the potential's cell as it was.", "In our tests the cohesive energies of 22 transition metals missed by 0.4 eV per atom on average, and a compound carries its elements' errors in proportion.", "Without spin–orbit coupling, which lowers free atoms of Tl, Pb, Bi and Po, the cohesive energy is too high.", "A label such as O1 counts that element's sites, in the structure's order.", "The formation energy is relative to bcc Li, fcc Pb, bcc V and O₂ molecules.", "Our list of phases has no other structure of this formula, so none was compared.", "In a chromate or an alkali metal's vanadate, the gap in r²SCAN+rVV10 can be too wide, as four were by 15 to 23% in our tests.", "With spin–orbit coupling a gap in r²SCAN+rVV10 is usually too narrow, so it needn't be nearer the real one than the gap without."], "structure": {"cell": {"a": 5.002, "b": 5.712, "c": 7.009, "beta": 105.11}, "sites": [["Li", "2e", 0.1617, 0.25, 0.1017], ["Pb", "2e", 0.7396, 0.25, 0.4062], ["V", "2e", 0.5651, 0.25, 0.8401], ["O", "2e", 0.235, 0.25, 0.8406], ["O", "2e", 0.7734, 0.25, 0.074], ["O", "4f", 0.3714, 0.5002, 0.2877]], "relaxed_in": "r²SCAN+rVV10", "before_relaxation": {"source": "a calculated one from the Alexandria database", "space_group": "P2_1/m", "cell": {"a": 5.461, "b": 5.873, "c": 7.11, "beta": 104.72}, "sites": [["Li", "2e", 0.1623, 0.25, 0.1079], ["Pb", "2e", 0.7039, 0.25, 0.3928], ["V", "2e", 0.5861, 0.25, 0.852], ["O", "2e", 0.2858, 0.25, 0.8703], ["O", "2e", 0.7989, 0.25, 0.0802], ["O", "4f", 0.3682, 0.5022, 0.2827]]}}, "values": {"formation_energy_eV_per_atom": -2.241, "energy_above_hull_meV_per_atom": 46, "cohesive_energy_eV_per_atom": 5.25, "band_gap_eV": 3.56, "gap_is_direct": false, "least_direct_gap_eV": 3.69, "density_g_per_cm3": 5.65, "volume_Å3_per_atom": 13.81, "magnetic_order": "none", "formation_energy_with_spin_orbit_eV_per_atom": -2.199, "band_gap_with_spin_orbit_eV": 3.37, "least_direct_gap_with_spin_orbit_eV": 3.5, "dimensions_of_bonding": 2, "is_polar": false, "nearest_neighbours_Å": {"V–O": 1.65, "Li–O": 1.9, "Pb–O": 2.31}, "neighbours": {"Li": "4 O (1 at 1.90, 1 at 1.96 and 2 at 2.03 Å) [LiO₄ tetrahedron, angles 89 to 114°]", "Pb": "5 O (2 at 2.31, 1 at 2.38 and 2 at 2.75 Å)", "V": "4 O (1 at 1.65, 1 at 1.70 and 2 at 1.76 Å) [VO₄ tetrahedron]", "O1": "1 V at 1.65 Å and 1 Li at 1.96 Å", "O2": "1 V at 1.70 Å, 1 Li at 1.90 Å and 1 Pb at 2.38 Å", "O3": "1 V at 1.76 Å, 1 Li at 2.03 Å and 2 Pb at 2.31 and 2.75 Å"}, "shortest_distances_of_other_pairs_Å": {"Li–V": 3.06, "Li–Pb": 3.11, "Pb–V": 3.38, "Li–Li": 3.41, "V–V": 3.79, "Pb–Pb": 3.86}, "lowest_mixture_of_other_formulas": [{"formula": "Pb3V2O8", "space_group": "C2", "share_of_atoms": 0.619, "formation_energy_eV_per_atom": -2.11, "structure_is_from": "the Materials Project"}, {"formula": "Li3VO4", "space_group": "Pmn2_1", "share_of_atoms": 0.381, "formation_energy_eV_per_atom": -2.575, "structure_is_from": "the Materials Project"}], "energy_above_that_mixture_meV_per_atom": 46}, "notes_on_the_results": {"notes": ["Through its 4 O, Li shares an edge with 1 Pb, and corners with 3 Pb and 4 V. Through its 5 O, Pb shares edges with 1 Li, 2 Pb and 1 V, and corners with 3 Li and 3 V. Through its 4 O, V shares an edge with 1 Pb, and corners with 4 Li and 3 Pb.", "The strongest bonds, judged by their lengths, form layers, and the shortest contact between those is Pb–O at 2.75 Å. The longer bonds between the layers would make it count as three-dimensional if all were about 0.1 Å shorter, so calling it layered says little about how firmly the layers hold.", "No moments survive from a start with parallel spins.", "The band gap is indirect, from Γ to the zone-boundary point k = (0, 0, 0.5). The least direct gap lies at the zone-boundary point k = (0, 0, 0.5). Here k is in the reciprocal axes of the conventional cell."]}, "run_times": {"relaxation_and_ground_state": ["The learned potential PET-OMat, first guess at the structure, which DFT may not use (14 atoms): 9 s on 4 vCPUs (AMD EPYC).", "r²SCAN+rVV10 single point, 2 runs (14 atoms): 13 s (30 k-points) and 15 s (48 k-points, spin-polarised) on 4 vCPUs (Intel Xeon).", "r²SCAN+rVV10 single point (14 atoms, 200 k-points): 15 s on 16 vCPUs (Intel Xeon).", "r²SCAN+rVV10 relaxation, 2 runs (14 atoms, 48 k-points): 10 s (2 steps) and 21 s (11 steps) on 16 vCPUs (Intel Xeon).", "r²SCAN+rVV10 single point with band energies, 2 runs (14 atoms, 48 k-points): 10 s (bands at 47 k-points) and 14 s (bands at 103 k-points) on 16 vCPUs (Intel Xeon).", "r²SCAN+rVV10 single point with band energies (14 atoms, 48 k-points, bands at 20 k-points): 11 s on 4 vCPUs (Intel Xeon).", "r²SCAN+rVV10+SOC single point with band energies, 2 runs (14 atoms, 30 k-points): 9 s (bands at 14 k-points) and 14 s (with a search for the band edges over many further k-points) on 16 vCPUs (Intel Xeon).", "Together these used 28 vCPU-minutes."]}}